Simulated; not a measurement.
{"series": "Ions by the loss of SiH3 from MH(SiH3), in the gas", "what_changes": "the central atom, M", "about": "These values are gathered from the members' own records, and the series may have further members that aren't given here. A pair of members is compared in the methods that have both. The methods disagree on it if two put it in opposite orders, each by more than any stated margin, and it's otherwise too close to tell if one is within that margin. Signs are counted likewise. A percentage is null where the mean size is within the margin. Agreement between methods doesn't show that they're right.", "quantities": [{"quantity": "the threshold at 0 K of dissociative attachment, with the electron on what is lost, in eV", "methods_and_checks": ["A threshold is the least energy that an electron has to bring for the parts at rest, with no barrier or resonance calculated, and a negative one means that the step gives out energy. Single points in PySCF, in a triple-zeta basis with diffuse functions (quadruple zeta for CCSD(T)), on ωB97X-D3(BJ) structures, with a shared spin–orbit shift and, unless the value is vertical, zero-point energy. A member may never have been made. Each ion has the lowest form that any start reached. Other isomers weren't searched for, and may lie lower. Thresholds of attachment aren't checked against measurements."], "members": [{"member": "e⁻ + ZnH(SiH3) → ZnH + SiH3⁻", "ωB97M-V": 1.53, "PBE0-D3(BJ)": 1.53, "r²SCAN-D4": 1.49, "B2GP-PLYP-D3(BJ)": 1.65, "CCSD(T)": 1.62}, {"member": "e⁻ + AlH(SiH3) → AlH + SiH3⁻", "ωB97M-V": -0.05, "PBE0-D3(BJ)": 0.36, "r²SCAN-D4": 0.46, "B2GP-PLYP-D3(BJ)": 0.31, "CCSD(T)": 0.12}, {"member": "e⁻ + SiH3SiH → SiH + SiH3⁻", "ωB97M-V": 1.23, "PBE0-D3(BJ)": 1.27, "r²SCAN-D4": 1.21, "B2GP-PLYP-D3(BJ)": 1.32, "CCSD(T)": 1.24}, {"member": "e⁻ + GeH(SiH3) → GeH + SiH3⁻", "ωB97M-V": 0.98, "PBE0-D3(BJ)": 1.09, "r²SCAN-D4": 1.04, "B2GP-PLYP-D3(BJ)": 1.17, "CCSD(T)": 1.03}, {"member": "e⁻ + SnH(SiH3) → SnH + SiH3⁻", "ωB97M-V": 0.74, "PBE0-D3(BJ)": 0.85, "r²SCAN-D4": 0.77, "B2GP-PLYP-D3(BJ)": 0.95, "CCSD(T)": 0.78}, {"member": "e⁻ + PH(SiH3) → PH + SiH3⁻", "ωB97M-V": 1.44, "PBE0-D3(BJ)": 1.5, "r²SCAN-D4": 1.47, "B2GP-PLYP-D3(BJ)": 1.53, "CCSD(T)": 1.39}, {"member": "e⁻ + AsH(SiH3) → AsH + SiH3⁻", "ωB97M-V": 1.17, "PBE0-D3(BJ)": 1.28, "r²SCAN-D4": 1.26, "B2GP-PLYP-D3(BJ)": 1.32, "CCSD(T)": 1.13}, {"member": "e⁻ + SeH(SiH3) → SeH + SiH3⁻", "ωB97M-V": 1.76, "PBE0-D3(BJ)": 1.86, "r²SCAN-D4": 1.84, "B2GP-PLYP-D3(BJ)": 1.94, "CCSD(T)": 1.81}, {"member": "e⁻ + TeH(SiH3) → TeH + SiH3⁻", "ωB97M-V": 1.18, "PBE0-D3(BJ)": 1.31, "r²SCAN-D4": 1.25, "B2GP-PLYP-D3(BJ)": 1.38, "CCSD(T)": 1.21}], "agreement": {"margin": 0.05, "all methods": {"on_each_member's_sign": {"agree": 8, "disagree": 0, "too_close_to_tell": 1}, "on_each_pair's_order": {"agree": 32, "disagree": 0, "too_close_to_tell": 4}}, "PBE0-D3(BJ) against ωB97M-V": {"on_each_member's_sign": {"agree": 8, "disagree": 0, "too_close_to_tell": 1}, "on_each_pair's_order": {"agree": 32, "disagree": 0, "too_close_to_tell": 4}, "mean_difference": 0.119, "mean_absolute_difference_as_percent_of_the_mean_size": 10.6, "mean_absolute_difference_in_changes_between_members_as_percent_of_their_mean_size": 19.1}, "r²SCAN-D4 against ωB97M-V": {"on_each_member's_sign": {"agree": 8, "disagree": 0, "too_close_to_tell": 1}, "on_each_pair's_order": {"agree": 32, "disagree": 0, "too_close_to_tell": 4}, "mean_difference": 0.09, "mean_absolute_difference_as_percent_of_the_mean_size": 9.2, "mean_absolute_difference_in_changes_between_members_as_percent_of_their_mean_size": 25.2}, "B2GP-PLYP-D3(BJ) against ωB97M-V": {"on_each_member's_sign": {"agree": 8, "disagree": 0, "too_close_to_tell": 1}, "on_each_pair's_order": {"agree": 33, "disagree": 0, "too_close_to_tell": 3}, "mean_difference": 0.177, "mean_absolute_difference_as_percent_of_the_mean_size": 15.8, "mean_absolute_difference_in_changes_between_members_as_percent_of_their_mean_size": 15.5}, "CCSD(T) against ωB97M-V": {"on_each_member's_sign": {"agree": 8, "disagree": 0, "too_close_to_tell": 1}, "on_each_pair's_order": {"agree": 34, "disagree": 0, "too_close_to_tell": 2}, "mean_difference": 0.0389, "mean_absolute_difference_as_percent_of_the_mean_size": 5.3, "mean_absolute_difference_in_changes_between_members_as_percent_of_their_mean_size": 12.9}}}, {"quantity": "the threshold at 0 K of dissociative ionisation, in eV", "methods_and_checks": ["A threshold is the least energy that an electron has to bring for the parts at rest, with no barrier or resonance calculated, and a negative one means that the step gives out energy. Single points in PySCF, in a triple-zeta basis with diffuse functions (quadruple zeta for CCSD(T)), on ωB97X-D3(BJ) structures, with a shared spin–orbit shift and, unless the value is vertical, zero-point energy. A member may never have been made. Each ion has the lowest form that any start reached. Other isomers weren't searched for, and may lie lower. The check that follows covers only the members that are marked as within it. On 16 measured thresholds of dissociative ionisation (of halomethanes, three hydrides and three carbonyls), ωB97M-V is off by a mean of 0.25 eV (2.1%), which passes the limit of 3% that was set beforehand, as do its trends."], "members": [{"member": "e⁻ + ZnH(SiH3) → ZnH⁺ + SiH3 + 2 e⁻", "ωB97M-V": 10.8, "PBE0-D3(BJ)": 10.77, "r²SCAN-D4": 10.87, "B2GP-PLYP-D3(BJ)": 10.76, "CCSD(T)": 10.8}, {"member": "e⁻ + AlH(SiH3) → AlH⁺ + SiH3 + 2 e⁻", "ωB97M-V": 9.59, "PBE0-D3(BJ)": 9.81, "r²SCAN-D4": 9.74, "B2GP-PLYP-D3(BJ)": 9.66, "CCSD(T)": 9.78}, {"member": "e⁻ + SiH3SiH → SiH⁺ + SiH3 + 2 e⁻", "ωB97M-V": 10.41, "PBE0-D3(BJ)": 10.66, "r²SCAN-D4": 10.68, "B2GP-PLYP-D3(BJ)": 10.43, "CCSD(T)": 10.53}, {"member": "e⁻ + GeH(SiH3) → GeH⁺ + SiH3 + 2 e⁻", "ωB97M-V": 10.11, "PBE0-D3(BJ)": 10.25, "r²SCAN-D4": 10.31, "B2GP-PLYP-D3(BJ)": 10.15, "CCSD(T)": 10.18}, {"member": "e⁻ + SnH(SiH3) → SnH⁺ + SiH3 + 2 e⁻", "ωB97M-V": 9.46, "PBE0-D3(BJ)": 9.52, "r²SCAN-D4": 9.51, "B2GP-PLYP-D3(BJ)": 9.46, "CCSD(T)": 9.46}, {"member": "e⁻ + PH(SiH3) → PH⁺ + SiH3 + 2 e⁻", "ωB97M-V": 12.85, "PBE0-D3(BJ)": 13.07, "r²SCAN-D4": 13.13, "B2GP-PLYP-D3(BJ)": 12.84, "CCSD(T)": 12.9}, {"member": "e⁻ + AsH(SiH3) → AsH⁺ + SiH3 + 2 e⁻", "ωB97M-V": 12.05, "PBE0-D3(BJ)": 12.22, "r²SCAN-D4": 12.32, "B2GP-PLYP-D3(BJ)": 12.05, "CCSD(T)": 12.06}, {"member": "e⁻ + SeH(SiH3) → SeH⁺ + SiH3 + 2 e⁻", "ωB97M-V": 12.98, "PBE0-D3(BJ)": 12.96, "r²SCAN-D4": 12.93, "B2GP-PLYP-D3(BJ)": 12.9, "CCSD(T)": 12.93}, {"member": "e⁻ + TeH(SiH3) → TeH⁺ + SiH3 + 2 e⁻", "ωB97M-V": 11.7, "PBE0-D3(BJ)": 11.69, "r²SCAN-D4": 11.58, "B2GP-PLYP-D3(BJ)": 11.61, "CCSD(T)": 11.59}], "agreement": {"margin": 0.05, "all methods": {"on_each_member's_sign": {"agree": 9, "disagree": 0}, "on_each_pair's_order": {"agree": 35, "disagree": 1}}, "PBE0-D3(BJ) against ωB97M-V": {"on_each_member's_sign": {"agree": 9, "disagree": 0}, "on_each_pair's_order": {"agree": 35, "disagree": 1}, "mean_difference": 0.111, "mean_absolute_difference_as_percent_of_the_mean_size": 1.1, "mean_absolute_difference_in_changes_between_members_as_percent_of_their_mean_size": 8.3}, "r²SCAN-D4 against ωB97M-V": {"on_each_member's_sign": {"agree": 9, "disagree": 0}, "on_each_pair's_order": {"agree": 35, "disagree": 1}, "mean_difference": 0.124, "mean_absolute_difference_as_percent_of_the_mean_size": 1.5, "mean_absolute_difference_in_changes_between_members_as_percent_of_their_mean_size": 10.8}, "B2GP-PLYP-D3(BJ) against ωB97M-V": {"on_each_member's_sign": {"agree": 9, "disagree": 0}, "on_each_pair's_order": {"agree": 36, "disagree": 0}, "mean_difference": -0.01, "mean_absolute_difference_as_percent_of_the_mean_size": 0.4, "mean_absolute_difference_in_changes_between_members_as_percent_of_their_mean_size": 3.9}, "CCSD(T) against ωB97M-V": {"on_each_member's_sign": {"agree": 9, "disagree": 0}, "on_each_pair's_order": {"agree": 35, "disagree": 0, "too_close_to_tell": 1}, "mean_difference": 0.0311, "mean_absolute_difference_as_percent_of_the_mean_size": 0.6, "mean_absolute_difference_in_changes_between_members_as_percent_of_their_mean_size": 6.5}}}, {"quantity": "the threshold at 0 K of dissociative attachment, with the electron on what remains, in eV", "methods_and_checks": ["A threshold is the least energy that an electron has to bring for the parts at rest, with no barrier or resonance calculated, and a negative one means that the step gives out energy. Single points in PySCF, in a triple-zeta basis with diffuse functions (quadruple zeta for CCSD(T)), on ωB97X-D3(BJ) structures, with a shared spin–orbit shift and, unless the value is vertical, zero-point energy. A member may never have been made. Each ion has the lowest form that any start reached. Other isomers weren't searched for, and may lie lower. Thresholds of attachment aren't checked against measurements."], "members": [{"member": "e⁻ + ZnH(SiH3) → ZnH⁻ + SiH3", "ωB97M-V": 2.16, "PBE0-D3(BJ)": 2.08, "r²SCAN-D4": 2.03, "B2GP-PLYP-D3(BJ)": 2.17, "CCSD(T)": 2.14}, {"member": "e⁻ + AlH(SiH3) → AlH⁻ + SiH3", "ωB97M-V": 1.34, "PBE0-D3(BJ)": 1.35, "r²SCAN-D4": 1.3, "B2GP-PLYP-D3(BJ)": 1.44, "CCSD(T)": 1.29}, {"member": "e⁻ + SiH3SiH → SiH⁻ + SiH3", "ωB97M-V": 1.55, "PBE0-D3(BJ)": 1.24, "r²SCAN-D4": 1.02, "B2GP-PLYP-D3(BJ)": 1.42, "CCSD(T)": 1.37}, {"member": "e⁻ + GeH(SiH3) → GeH⁻ + SiH3", "ωB97M-V": 1.37, "PBE0-D3(BJ)": 1.19, "r²SCAN-D4": 0.96, "B2GP-PLYP-D3(BJ)": 1.34, "CCSD(T)": 1.25}, {"member": "e⁻ + SnH(SiH3) → SnH⁻ + SiH3", "ωB97M-V": 1.11, "PBE0-D3(BJ)": 0.95, "r²SCAN-D4": 0.73, "B2GP-PLYP-D3(BJ)": 1.11, "CCSD(T)": 0.98}, {"member": "e⁻ + PH(SiH3) → PH⁻ + SiH3", "ωB97M-V": 1.87, "PBE0-D3(BJ)": 1.86, "r²SCAN-D4": 1.76, "B2GP-PLYP-D3(BJ)": 1.88, "CCSD(T)": 1.8}, {"member": "e⁻ + AsH(SiH3) → AsH⁻ + SiH3", "ωB97M-V": 1.57, "PBE0-D3(BJ)": 1.57, "r²SCAN-D4": 1.47, "B2GP-PLYP-D3(BJ)": 1.59, "CCSD(T)": 1.48}, {"member": "e⁻ + SeH(SiH3) → SeH⁻ + SiH3", "ωB97M-V": 1.14, "PBE0-D3(BJ)": 1.09, "r²SCAN-D4": 0.99, "B2GP-PLYP-D3(BJ)": 1.12, "CCSD(T)": 1.06}, {"member": "e⁻ + TeH(SiH3) → TeH⁻ + SiH3", "ωB97M-V": 0.66, "PBE0-D3(BJ)": 0.64, "r²SCAN-D4": 0.53, "B2GP-PLYP-D3(BJ)": 0.69, "CCSD(T)": 0.59}], "agreement": {"margin": 0.05, "all methods": {"on_each_member's_sign": {"agree": 9, "disagree": 0}, "on_each_pair's_order": {"agree": 29, "disagree": 1, "too_close_to_tell": 6}}, "PBE0-D3(BJ) against ωB97M-V": {"on_each_member's_sign": {"agree": 9, "disagree": 0}, "on_each_pair's_order": {"agree": 31, "disagree": 1, "too_close_to_tell": 4}, "mean_difference": -0.0889, "mean_absolute_difference_as_percent_of_the_mean_size": 6.4, "mean_absolute_difference_in_changes_between_members_as_percent_of_their_mean_size": 23.3}, "r²SCAN-D4 against ωB97M-V": {"on_each_member's_sign": {"agree": 9, "disagree": 0}, "on_each_pair's_order": {"agree": 30, "disagree": 1, "too_close_to_tell": 5}, "mean_difference": -0.22, "mean_absolute_difference_as_percent_of_the_mean_size": 15.5, "mean_absolute_difference_in_changes_between_members_as_percent_of_their_mean_size": 36.9}, "B2GP-PLYP-D3(BJ) against ωB97M-V": {"on_each_member's_sign": {"agree": 9, "disagree": 0}, "on_each_pair's_order": {"agree": 32, "disagree": 0, "too_close_to_tell": 4}, "mean_difference": -0.00111, "mean_absolute_difference_as_percent_of_the_mean_size": 2.7, "mean_absolute_difference_in_changes_between_members_as_percent_of_their_mean_size": 12.7}, "CCSD(T) against ωB97M-V": {"on_each_member's_sign": {"agree": 9, "disagree": 0}, "on_each_pair's_order": {"agree": 33, "disagree": 0, "too_close_to_tell": 3}, "mean_difference": -0.09, "mean_absolute_difference_as_percent_of_the_mean_size": 6.3, "mean_absolute_difference_in_changes_between_members_as_percent_of_their_mean_size": 10.7}}}]}